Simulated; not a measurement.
{"formula": "InGa2As3", "space_group": "Cc", "property": "dielectric response", "method": {"name": "r²SCAN perturbation theory for the field, and r²SCAN+rVV10 finite displacements for the vibrations, at 0 K", "program": "dft", "known_error": "In our tests against measurements, in r²SCAN, electronic permittivities of main-group and closed-shell compounds were typically 4% too high (65 crystals), and static ones under 20 were 4% off (85, mostly measured at room temperature)."}, "notes": ["In our tests on crystals that have gaps under 1.5 eV and no Pb or Bi, the electronic permittivity was up to 40% off.", "The indices and the reflectance, at normal incidence, hold well below the gap and above the vibrations, and the polarisability is by Clausius and Mossotti's relation. A single permittivity is a mean over directions, and the single index and the reflectance follow from the mean electronic permittivity. The principal indices are listed lowest first, and the birefringence is their spread.", "Tensors have x along a and y in the plane of a and b, and a Born tensor is that of the atom at its site's listed position, with a row for each direction of the field. An element's sites are numbered in the structure's order.", "The listed frequencies are harmonic, at Γ and transverse, with each degenerate set given once. Stability away from Γ wasn't calculated.", "The static permittivity is for a cell that keeps its shape, so it leaves out any part from a piezoelectric strain."], "caution": "Some of these results are doubtful; see the notes after them.", "structure": {"cell": {"a": 7.085, "b": 12.295, "c": 7.073, "beta": 109.27}, "sites": [["In", "4a", 0, 0.086, 0], ["Ga", "4a", 0.0003, 0.417, -0.0001], ["Ga", "4a", 0.4992, 0.246, -0.0006], ["As", "4a", 0.364, 0.4071, 0.1102], ["As", "4a", 0.3675, 0.2399, 0.6302], ["As", "4a", 0.3918, 0.0817, 0.1321]], "relaxed_in": "r²SCAN+rVV10", "starting_structure": "a calculated one from the Alexandria database"}, "values": {"static_permittivity": 14.3, "electronic_permittivity": 12.0, "ionic_permittivity": 2.31, "refractive_index": 3.47, "principal_refractive_indices": [3.461, 3.469, 3.472], "birefringence": 0.011, "reflectance_below_the_gap": 0.305, "electronic_polarisability_Å3_per_formula_unit": 27.3, "static_permittivity_tensor": [[14.3, 0, 0], [0, 14.3, 0], [0, 0, 14.3]], "electronic_permittivity_tensor": [[12.0, 0, 0], [0, 12.0, 0], [0, 0, 12.0]], "born_charges_e": [{"site": "In", "mean": 2.45, "tensor": [[2.43, 0.01, 0.03], [0.02, 2.48, 0.04], [0.01, -0.06, 2.43]]}, {"site": "Ga1", "mean": 2.22, "tensor": [[2.27, -0.07, -0.09], [0.05, 2.17, 0.03], [-0.07, -0.02, 2.22]]}, {"site": "Ga2", "mean": 2.24, "tensor": [[2.21, 0.06, 0.08], [-0.06, 2.26, -0.04], [0.08, 0.08, 2.25]]}, {"site": "As1", "mean": -2.36, "tensor": [[-2.44, 0.08, -0.01], [0.09, -2.39, -0.07], [-0.04, -0.03, -2.23]]}, {"site": "As2", "mean": -2.27, "tensor": [[-2.27, 0.1, -0.11], [0.09, -2.2, -0.06], [-0.1, -0.01, -2.34]]}, {"site": "As3", "mean": -2.29, "tensor": [[-2.2, 0.02, 0.1], [0.01, -2.32, -0.03], [0.12, 0, -2.34]]}], "infrared_active_frequencies_cm-1": [53, 53, 66, 71, 78, 83, 94, 97, 104, 106, 170, 174, 177, 180, 189, 201, 202, 208, 211, 223, 226, 231, 234, 240, 243, 248, 249, 250, 255, 258, 258, 265, 265], "permittivity_that_each_adds": [0.0, 0.0, 0.0, 0.02, 0.01, 0.01, 0.02, 0.0, 0.01, 0.0, 0.02, 0.01, 0.0, 0.01, 0.0, 0.01, 0.02, 0.0, 0.03, 0.02, 0.16, 0.03, 0.09, 0.24, 0.01, 0.06, 0.31, 0.17, 0.38, 0.18, 0.07, 0.15, 0.26], "other_optical_frequencies_cm-1": [], "highest_polar_longitudinal_frequency_cm-1": 279}, "ground_state": {"method": "r²SCAN+rVV10", "program": "dft", "energy_above_hull_meV_per_atom": 11, "magnetic_order": "none"}, "notes_on_the_results": {"notes": ["The least direct gap is only 0.64 eV in r²SCAN+rVV10, whose gaps are usually too narrow, so the electronic permittivity and the figures that grow with it may be too large. In our tests r²SCAN's ε∞ was 7% above measurement in GaAs, but 29% in Cu₂O, whose band edge has d states.", "Of the 2.31 that the ions add to the mean permittivity, 0.38 comes from the vibration at 255 cm⁻¹ (kinetic energy 52% As and 47% Ga), 0.31 from that at 249 cm⁻¹ (51% As and 45% Ga) and 0.26 from that at 265 cm⁻¹ (57% As and 43% Ga). The lowest vibration that adds 0.1 or more is at 226 cm⁻¹ (67% As and 31% In), and adds 0.16. The polar vibrations' mean frequency, weighted by what each adds and taken over inverse squares, is 247 cm⁻¹. That leaves out those under 174 cm⁻¹, which together add only 0.09.", "The lowest optical vibration's kinetic energy is 40% In, 40% As and 19% Ga, and the highest one's 57% As and 43% Ga.", "The remaining notes are on the crystal's structure and ground state.", "At its size, the gap in r²SCAN+rVV10 is typically 20 to 40% too narrow, by our tests, and can be under half the real one."]}, "run_times": {"this_property": ["r²SCAN+rVV10 finite-difference Γ-point phonons with their ground state (12 atoms, 135 k-points): 7.6 min on 16 vCPUs (AMD EPYC).", "r²SCAN DFPT permittivity and Born charges with their ground state (12 atoms, 135 k-points, further k-points of its own for the field's response): 2.9 min on 16 vCPUs (AMD EPYC).", "Together these used 2.8 vCPU-hours."]}}